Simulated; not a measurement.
{"property": "capture of carriers at a defect's level", "host": "cubic BN", "formula": "BN", "space_group": "F-43m", "defect": "a vacancy of B", "symbol": "v_B", "level": "(+1/0)", "series": ["Capture at the levels of v_B in cubic BN", "Capture at the (+1/0) level of v_B in cubic BN, alone and with a neighbouring defect", "Capture at the (+1/0) level of defects on a site of B in cubic BN", "Capture at the (+1/0) level of a vacancy on a cation's site, in several hosts"], "method": "Every value is calculated by DFT, and not measured, in our plane-wave PAW DFT code. Each is under its method's name: the screened hybrid HSE06; DD-r²SCAN, which is r²SCAN with a share of 1/ε∞ = 0.224 of unscreened exact exchange; the middle-range hybrid HISS; or plain r²SCAN, whose gap is too narrow. The cell has 216 sites, on r²SCAN's lattice, with one mean-value k-point and smooth cutoffs centred on 480 eV (HSE06 and HISS) and 510 eV (DD-r²SCAN and r²SCAN). Each charge's start came from a search of many sites, shapes and spins in r²SCAN and HSE06, on an earlier build. HSE06 relaxed those starts. To find two states that a downhill path joins, one charge's structure is then given the other charge and relaxed. Each method relaxed both states at those spins, and followed each along the line through the minima, with closed shells kept unpolarised. Lower electronic states were searched for at both minima's structures, and not at the other points. The points take a looser SCF tolerance than the default, which moved a test's energy by under 0.2 meV. Where the carrier leaves its orbital on the defect, the difference of the two curves is extended as a straight line. Levels have Kumagai and Oba's correction (Phys. Rev. B 89, 195205), and count from that method's own band edges. The ions beyond the cell are added, as a second vibration that a point charge displaces, to the relaxation energies, Huang–Rhys factors, light, barriers and cross-sections. Cross-sections follow Alkauskas, Yan and Van de Walle (Phys. Rev. B 90, 075202), on each method's anharmonic curves. All take HSE06's electron–phonon coupling with the bands within 26 meV of the edge, uncorrected for the cell's charge, and a point charge's Sommerfeld factor at HSE06's harmonic mean mass. That analysis is by our own code. There is no spin–orbit coupling, dispersion term, vibrational entropy or narrowing of the gap by vibrations.", "lab_check": {"result": "This kind missed most of the marks that were set before it was compared with measurements. Only its levels passed. The figures are HSE06's, mostly for Si, Ge and GaN, and no gate oxide or silicon nitride was checked.", "levels": "Passed in HSE06 and DD-r²SCAN, and missed in the other two. 55 of 57 were found, and missed by 0.13 eV on average (10% of the gap), and by up to 0.67. DD-r²SCAN's missed by 0.13, HISS's by 0.18 and r²SCAN's by 0.28. Differences within a host missed by 0.14 eV, which is 90% of their mean size, though those over 0.2 eV had the right sign in 93% of pairs. The only three in oxides (Ga₂O₃ and ZnO) were all about 0.4 eV too shallow (34 to 71% of their depth). HSE06's gaps of GaN and AlN are 8% too narrow, and the other hybrids' 5 to 16% too wide. Oxides' gaps may be further off.", "relaxation_energies": "Missed. 20 were too large by 0.17 eV on average (53% of the measured mean), as an offset and not a factor, and the other hybrids' were larger still. In GaN about 0.07 eV of that comes from how the measured ones are defined. Changes within a host were good to 28%, and those over 0.1 eV had the right sign in 96% of pairs. Ten phonon energies were 37% too low, largely as they leave out the ions beyond the cell.", "light": "Missed. All 16 energies were too low, by 0.45 eV on average (17%; DD-r²SCAN's missed by 12% and HISS's by 11%) and by up to 1.3 in ZnO, though changes over 0.2 eV within a host all had the right sign. Ten widths in GaN were within 11% on average, but their order was unreliable.", "cross_sections": "Missed badly. 30 of 44 got a value. The 16 that release under three times their relaxation energy were off by a median factor of 10, and by up to 10⁵. The other 14 were off by a median factor of about 6,000, and by up to 10¹⁰ or more, nearly all too low, as were all 7 at attractive centres.", "barriers": "Missed. The cross-sections' own had a value for only 11, which missed by 0.02 eV on average, or as much as their size. Of the 16 classical barriers on the curves, 8 were under 0.1 eV, and the rest were 0.12 to 2.3 eV. So a high barrier or a small cross-section here doesn't show that the real capture is slow."}, "known_error": "A random sample, of 69 levels of 25 defects, was repeated in HSE06 in a cell about twice as large, at one k-point. In gaps over 2 eV the levels moved by 0.3% of the gap on average, the relaxation energies by 1.5% of their mean and the barriers by 5% of theirs. In narrower gaps those were 1.3%, 7% and 27%, the last mostly in a few cases. Cross-sections typically moved under twofold, but at worst by over 10⁵ (in Ge). By the later, fuller set of those repeats, about one in nine distances between the minima, and one in seven Huang–Rhys factors, moved by 10% or more. Searching 26 crossings in all coordinates changed their barriers by about 20% of their mean, and lowered 5 by over 0.1 eV. In a small cell, VASP's HSE06 repeated 172 sums of the two relaxation energies to 0.3% of their mean in the wider gaps, and to 0.5% in the narrower. In one more it ended in another electronic state, and was 55% higher. A barrier that rests on an extended curve is rough. Searching 61 defects again, with three times the random moves, found a lower state at 7 of their 183 stable charges (4%).", "definitions": "Q is the mass-weighted distance along the straight line from the higher charge's minimum (x = 0) to the lower's (x = 1). A charge's relaxation energy is its energy at the other's structure above its own minimum. Its phonon energy is from the cell's curvature along Q about that minimum, and its Huang–Rhys factor counts the phonons in its relaxation. A barrier on the curves is the least classical energy at which the two states meet, with the carrier at its band's edge. Tunnelling or a crossing off the line can make a real activation energy far lower, and a repulsive centre's field adds to it. Marcus's is (released − λ)²/4λ, for the mean relaxation energy λ, where the two are within twofold. A capture is inverted if it releases more than the final charge's relaxation energy. Light's energies are vertical ones, between the level and that band's edge. They're given where they lie in the gap and both charges keep the carrier on the defect, and don't show that it glows. A width is at half height, for a Gaussian. It takes one vibration along the line for all those in the cell, and so is narrower than they would give wherever soft and stiff ones both take part. A cross-section is for direct capture by many phonons alone, into one final structure, and is the coefficient over √(3kT/m), with the density-of-states mass. It leaves out capture through excited or hydrogen-like states, other vibrations, Auger capture and light, so a real one can be far larger. The carrier is taken to be in its band, though many oxides trap holes by themselves. A host's atom between the sites, with an empty site beside it, has sometimes just swung aside by about 1 Å, with its bonds whole. A small v is a vacancy.", "notes_with_values_in_HSE06_unless_they_name_another_method": ["Some of these results are doubtful; see the notes after them."], "band_gap_eV": {"HSE06": 5.79, "DD-r²SCAN": 6.68, "HISS": 6.65, "r²SCAN": 5.0}, "level_above_valence_band_eV": {"HSE06": 0.21, "DD-r²SCAN": 0.69, "HISS": 0.75, "r²SCAN": -0.22}, "distance_between_the_minima_u½Å": {"HSE06": 0.45, "DD-r²SCAN": 0.49, "HISS": 0.53, "r²SCAN": 0.3}, "longest_move_of_an_atom_Å": {"HSE06": 0.05, "DD-r²SCAN": 0.06, "HISS": 0.06, "r²SCAN": 0.03}, "part_of_each_relaxation_energy_from_ions_beyond_the_cell_eV": 0.15, "states": [{"charge": 1, "net_spin_μB": 2, "structure_in_HSE06": "A 4-fold site of B is empty.", "relaxation_energy_eV": {"HSE06": 0.32, "DD-r²SCAN": 0.36, "HISS": 0.4, "r²SCAN": 0.23}, "phonon_energy_meV": {"HSE06": 83, "DD-r²SCAN": 86, "HISS": 87, "r²SCAN": 86}, "Huang_Rhys_factor": {"HSE06": 2.9, "DD-r²SCAN": 3.4, "HISS": 3.8, "r²SCAN": 1.9}}, {"charge": 0, "net_spin_μB": 3, "structure_in_HSE06": "A 4-fold site of B is empty.", "relaxation_energy_eV": {"HSE06": 0.33, "DD-r²SCAN": 0.37, "HISS": 0.41, "r²SCAN": 0.24}, "phonon_energy_meV": {"HSE06": 86, "DD-r²SCAN": 88, "HISS": 88, "r²SCAN": 92}, "Huang_Rhys_factor": {"HSE06": 3.0, "DD-r²SCAN": 3.5, "HISS": 3.9, "r²SCAN": 1.9}}], "electron_capture": {"reaction": "v_B(+1) + e⁻ → v_B(0)", "centre": "attractive", "energy_released_eV": {"HSE06": 5.58, "DD-r²SCAN": 5.99, "HISS": 5.9, "r²SCAN": 5.22}, "barrier_on_the_curves_eV": {"HSE06": "over 2.5", "DD-r²SCAN": "over 2.5", "HISS": "over 2.5", "r²SCAN": "over 2.5"}, "Marcus's_barrier_eV": {"HSE06": "over 2.5", "DD-r²SCAN": "over 2.5", "HISS": "over 2.5", "r²SCAN": "over 2.5"}, "emitted_light_eV": {"HSE06": 5.25, "DD-r²SCAN": 5.62, "HISS": 5.49, "r²SCAN": 4.98}, "its_width_at_0_K_eV": {"HSE06": 0.47, "DD-r²SCAN": 0.49, "HISS": 0.51, "r²SCAN": 0.43}, "absorbed_light_that_frees_the_carrier_eV": {"DD-r²SCAN": 6.35, "HISS": 6.3}, "doubts_on_the_cross_section": "In HSE06 the capture releases over three times its relaxation energy, where one vibration gives far too little, and other routes usually take over. The coupling along the line is very weak, as it is where symmetry forbids it, so other vibrations, or a band just past the edge, may carry the capture. An attractive centre often captures much faster through its hydrogen-like states.", "direct_multiphonon_cross_section_at_300_K_cm²": {"HSE06": "under 1e-24", "DD-r²SCAN": "under 1e-24", "HISS": "under 1e-24", "r²SCAN": "under 1e-24"}, "in_HSE06": {"coupling_eV_per_u½Å": 0.0007, "coupling_taken_at": "v_B(+1)", "Sommerfeld_factor_at_300_K": 14.0}}, "hole_capture": {"reaction": "v_B(0) + h⁺ → v_B(+1)", "centre": "neutral", "energy_released_eV": {"HSE06": 0.21, "DD-r²SCAN": 0.69, "HISS": 0.75, "r²SCAN": -0.22}, "barrier_on_the_curves_eV": {"HSE06": 0.01, "DD-r²SCAN": 0.08, "HISS": 0.08}, "Marcus's_barrier_eV": {"HSE06": 0.01, "DD-r²SCAN": 0.07, "HISS": 0.07, "r²SCAN": 0.22}, "emitted_light_eV": {"DD-r²SCAN": 0.33, "HISS": 0.35}, "absorbed_light_that_frees_the_carrier_eV": {"HSE06": 0.54, "DD-r²SCAN": 1.06, "HISS": 1.16}, "direct_multiphonon_cross_section_at_300_K_cm²": {"HSE06": 2.4e-15, "DD-r²SCAN": 1.5e-15, "HISS": 1.6e-15, "r²SCAN": 2.1e-19}, "its_range_among_the_hybrids_in_decades": 0.2, "in_HSE06": {"coupling_eV_per_u½Å": 0.08, "coupling_taken_at": "v_B(+1)", "Sommerfeld_factor_at_300_K": 1.0, "coefficient_at_300_K_cm³_per_s": 2.7e-08, "cross_section_cm²": {"150 K": 3.4e-15, "450 K": 1.9e-15}, "its_activation_energy_near_300_K_eV": -0.01}}, "agreement_between_methods": {"the_level_lies": {"in the gap's lower half": "HSE06, DD-r²SCAN and HISS", "outside the gap": "r²SCAN"}, "the_lower_barrier_on_the_curves_is": {"the hole's": "HSE06, DD-r²SCAN, HISS and r²SCAN"}, "the_electron's_capture_is": {"inverted": "HSE06, DD-r²SCAN, HISS and r²SCAN"}, "the_hole's_capture_is": {"not inverted": "HSE06 and r²SCAN", "inverted": "DD-r²SCAN and HISS"}, "range_of_λ_among_the_hybrids_as_percent_of_its_mean": 22}, "atoms_in_HSE06": {"bonds_and_near_distances_that_change_most_Å_from_+1_to_0": ["N2–N3 2.866 → 2.778", "N4–N3 2.868 → 2.779", "N4–N2 2.868 → 2.779", "N1–B2 1.538 → 1.523", "B1–N1 1.538 → 1.523", "N1–B3 1.538 → 1.524", "B5–N3 1.537 → 1.523", "B4–N2 1.537 → 1.523", "B6–N4 1.538 → 1.525"], "shortest_distances_between_a_vacancy's_neighbours_Å": ["N–N 2.84 → 2.78 (2.55 in the perfect crystal)", "N–N 2.84 → 2.78 (2.55 in the perfect crystal)", "N–N 2.84 → 2.78 (2.55 in the perfect crystal)", "N–N 2.87 → 2.78 (2.55 in the perfect crystal)", "N–N 2.87 → 2.78 (2.55 in the perfect crystal)", "N–N 2.87 → 2.78 (2.55 in the perfect crystal)"], "columns": "atom | place at x = 0, in Å from the defect's middle | move to x = 1, in Å | moments at x = 0 and 1, in μB | Bader charges likewise", "nearest_atoms": ["N1 | 1.00 -1.00 -1.00 | -0.02 0.01 0.02 | -0.54 0.53 | -1.65 -1.79", "N2 | 1.02 1.01 1.01 | -0.04 -0.03 -0.03 | 0.62 0.53 | -1.68 -1.79", "N3 | -1.01 1.01 -1.02 | 0.03 -0.03 0.04 | 0.62 0.53 | -1.68 -1.79", "N4 | -1.01 -1.02 1.01 | 0.03 0.04 -0.03 | 0.63 0.55 | -1.67 -1.78", "B1 | 1.81 -1.81 0.02 | -0.01 0.01 -0.02 | -0.02 0.02 | 2.24 2.24", "B2 | -0.02 -1.81 -1.81 | 0.02 0.01 0.01 | -0.02 0.02 | 2.24 2.24", "B3 | 1.81 0.02 -1.81 | -0.01 -0.02 0.01 | -0.02 0.02 | 2.24 2.24", "B4 | -0.01 1.81 1.81 | 0.01 -0.01 -0.01 | 0.03 0.02 | 2.24 2.24", "B5 | -1.81 1.81 0.01 | 0.01 -0.01 -0.01 | 0.03 0.02 | 2.24 2.24", "B6 | -1.81 0.01 1.81 | 0.01 -0.01 -0.01 | 0.03 0.02 | 2.24 2.25", "N5 | 0.91 -2.71 -2.71 | 0.00 0.00 0.00 | -0.04 0.03 | -2.19 -2.21", "N6 | 2.71 -2.71 -0.91 | 0.00 0.00 0.00 | -0.04 0.03 | -2.19 -2.21"]}, "curves_in_HSE06": {"columns": "x | Q in u½Å | the cell's energy in eV above its own minimum, of v_B(+1) | of v_B(0). Brackets mark a point that the curve leaves out, as one charge's electrons are changing their state there or before it, and a dash one that wasn't obtained.", "points": ["-3.83 | -1.74 | 2.601 | 4.231", "-2.82 | -1.28 | 1.402 | 2.650", "-1.86 | -0.84 | 0.603 | 1.483", "-0.91 | -0.41 | 0.142 | 0.660", "0.00 | 0.00 | 0.000 | 0.181", "0.25 | 0.11 | 0.011 | 0.102", "0.50 | 0.23 | 0.042 | 0.045", "0.75 | 0.34 | 0.095 | 0.011", "1.00 | 0.45 | 0.168 | 0.000", "1.88 | 0.85 | 0.578 | 0.140", "2.82 | 1.28 | 1.260 | 0.599", "3.79 | 1.72 | 2.161 | 1.399", "4.80 | 2.18 | 3.358 | 2.599"]}, "host_crystal": {"primitive_cell_Å": ["1.8049 -1.8049 0.0000", "-1.8049 0.0000 -1.8049", "1.8049 1.8049 0.0000"], "supercell_matrix": [[-3, 0, 3], [-3, 0, -3], [-3, -6, -3]], "nearest_image_Å": 10.8, "means_over_directions_in_r²SCAN": {"optical_permittivity": 4.46, "static_permittivity": 6.93, "mean_longitudinal_optical_phonon_meV": 161}, "masses_of_one_band_and_valley_in_HSE06": {"electron": {"density_of_states": 0.41, "harmonic_mean": 0.37}, "hole": {"density_of_states": 1.0, "harmonic_mean": 0.49}}}, "notes_on_the_results": {"notes_with_values_in_HSE06_unless_they_name_another_method": ["This v_B(+1) lies 0.05 eV above the lowest that was found at that charge, which has a net spin of 0 μB against this one's 2. The level between the two charges' lowest states is at 0.26 eV from the valence band's edge.", "v_B(+1) has opposed moments, and may be a broken-symmetry stand-in for its true spin state.", "One carrier changes the net spin by only 1 μB, so no single capture joins the two charges' lowest states.", "In r²SCAN the level lies outside the gap, so one of the two charges would give up its carrier to a band."]}, "run_times": ["HSE06 relaxation and search for lower electronic states in our DFT code, 3 runs (215 atoms): 17 to 23 s each on one H100.", "HSE06 in our DFT code: both charges' relaxations, the points of both curves, and the searches for lower electronic states (215 atoms): 145 s on one H100.", "HSE06 relaxation of the perfect supercell, and band edges in the primitive cell, in our DFT code (216 atoms): 10 s on one H100.", "HSE06 electron–phonon couplings with the band edges in our DFT code (215 atoms): 57 s on one H100.", "DD-r²SCAN in our DFT code: both charges' relaxations, the points of both curves, and the searches for lower electronic states (215 atoms): 158 s on one H100.", "DD-r²SCAN relaxation of the perfect supercell, and band edges in the primitive cell, in our DFT code (216 atoms): 12 s on one H100.", "HISS in our DFT code: both charges' relaxations, the points of both curves, and the searches for lower electronic states (215 atoms): 186 s on one H100.", "HISS relaxation of the perfect supercell, and band edges in the primitive cell, in our DFT code (216 atoms): 22 s on one H100.", "r²SCAN in our DFT code: both charges' relaxations, the points of both curves, and the searches for lower electronic states (215 atoms): 550 s on 32 vCPUs (AMD EPYC 9755).", "r²SCAN relaxation of the perfect supercell, and band edges in the primitive cell, in our DFT code (216 atoms): 12 s on 32 vCPUs (AMD EPYC 9755)."]}